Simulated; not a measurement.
{"molecule": "Au(CNMe)", "what": "The cross section and rate for the ionisation of (methyl isocyanide)gold by electrons, with its polarisability, in the gas", "formula": "C2H3AuN", "ligands": {"CNMe": "methyl isocyanide"}, "about": "Each species is calculated as one molecule in vacuum, in its lowest form found. Molecules are chosen to fill series, and some have never been made.", "series": ["The ions of M(CNMe), in the gas", "The ions of AuL (L neutral), in the gas"], "method": {"structure": "The lowest form found of the neutral, a doublet, from starts that the learned potential OrbMol-v2 proposed. It was relaxed in ωB97X-D3(BJ), in PySCF.", "cross_section": "The binary-encounter-Bethe (BEB) model of Kim and Rudd (Phys. Rev. A 50, 3954), a formula with no fitted constant, on the binding and kinetic energies of Hartree–Fock orbitals from PySCF 2.15.1. Those are in def2-TZVP. The level with the largest share (98%) of the orbital that ωB97X-D3(BJ)'s ion lacks is moved to ωB97M-V's vertical ionisation energy, as is any that lies above that, and the others keep Hartree–Fock's energies, which are often too deep. The rates depend strongly on those levels, so they're rougher than the peak. It's the total over all the ions that a collision gives, but leaves out excitation followed by autoionisation. Orbitals of like energies are listed together. Atoms beyond Ne have that basis uncontracted, and SBKJC core potentials, after Huo and Kim (Chem. Phys. Lett. 319, 576). Ionisation from those cores is left out.", "on_G₀W₀'s_levels": "The same sum, on ωB97X-D3(BJ)'s orbitals in that basis, with their binding energies from PySCF's G₀W₀ (density-fitted, by analytic continuation), and with no level moved. Each estimates a band of the photoelectron spectrum, without spin–orbit coupling, though beyond about 20 eV a real band often breaks up into satellites. Levels that DFT puts deeper than 40 eV only keep DFT's energies, and are marked so. A level's make-up is Löwdin's, in the free atoms' orbitals. Each spin has levels of its own, which only roughly stand for the ion's multiplets.", "dipole_and_polarisability": "ωB97M-V without its VV10 term, in PySCF, with all electrons in x2c-TZVPPall and diffuse functions. The polarisability is the electronic part alone, from the dipole in small static fields."}, "checks_against_measurements": ["On 1 measured peak cross section of a transition metal's compound, BEB on Hartree–Fock's levels is off by 0.30 Å² (2.0%), but that is too few to judge. BEB on G₀W₀'s levels is off by 9.7%.", "The rates, and the cross sections away from the peak, aren't checked.", "On 23 measured first photoelectron bands of transition metals' compounds (mostly closed shells), G₀W₀ is off by a mean of 0.25 eV (2.6%) and at most 0.7 eV, which passes the limit of 5% that was set beforehand. Their deeper levels aren't checked.", "On 16 measured polarisabilities (of hydrides, halides, three metallocenes and OsO4), ωB97M-V is off by a mean of 0.31 Å³ (3.6%), which passes the limit of 6% that was set beforehand, as do its trends. It had no case like this one, so this counts as unchecked."], "vertical_ionisation_energy_eV": {"ωB97M-V": 6.24, "PBE0-D3(BJ)": 6.44, "r²SCAN-D4": 6.71, "B2GP-PLYP-D3(BJ)": 6.42, "CCSD(T)": 6.43}, "Hartree–Fock_orbitals_[binding_eV,kinetic_eV,electrons]": [[6.0, 16.2, 1, "moved to the ionisation energy"], [10.1, 55.8, 1], [10.8, 60.2, 1], [11.8, 68.3, 6], [12.0, 65.6, 2], [14.5, 39.1, 4], [17.1, 43.6, 1], [17.9, 44.5, 1], [18.4, 29.2, 4], [21.1, 43.5, 2], [29.0, 43.9, 2], [35.9, 59.0, 2], [74.4, 67.9, 6], [127.1, 52.3, 2], [308.4, 436.0, 4], [425.7, 601.7, 2]], "BEB_cross_section_Å²": {"8 eV": 0.55, "10 eV": 1.09, "12 eV": 1.67, "15 eV": 3.05, "20 eV": 5.4, "30 eV": 8.9, "50 eV": 11.7, "70 eV": 12.3, "100 eV": 12.1, "200 eV": 9.79, "500 eV": 5.89, "1000 eV": 3.61}, "its_peak": {"eV": 75, "Å²": 12.4}, "BEB_rate_coefficient_for_Maxwellian_electrons_m³_per_s": {"kT = 2 eV": {"value": 1.3e-15, "with_the_methods'_highest_and_lowest_ionisation_energies": [9.8e-16, 1.3e-15]}, "kT = 3 eV": {"value": 5.8e-15, "with_the_methods'_highest_and_lowest_ionisation_energies": [4.8e-15, 5.8e-15]}, "kT = 5 eV": {"value": 2.5e-14, "with_the_methods'_highest_and_lowest_ionisation_energies": [2.2e-14, 2.5e-14]}, "kT = 10 eV": {"value": 9.9e-14, "with_the_methods'_highest_and_lowest_ionisation_energies": [9.3e-14, 9.9e-14]}}, "on_G₀W₀'s_levels": {"G₀W₀_levels_[binding_eV,kinetic_eV,electrons,make-up]": [[6.2, 22.3, 1, "69% Au 6s"], [9.1, 54.0, 1, "66% Au 5d, 23% Au 6s"], [9.5, 57.3, 1, "70% Au 5d"], [10.0, 67.3, 6, "97% Au 5d"], [10.3, 65.7, 2, "91% Au 5d"], [13.7, 39.3, 4, "42% C 2p, 36% N 2p"], [15.2, 43.7, 1, "42% C 2p, 27% C 2s"], [15.6, 44.1, 1, "41% C 2p, 25% C 2s"], [17.3, 30.1, 4, "50% C 2p, 23% N 2p"], [19.4, 43.9, 2, "32% C 2p, 22% N 2p"], [25.9, 45.8, 2, "40% C 2s, 37% N 2p"], [30.9, 59.5, 2, "50% N 2s, 25% C 2s"], [66.2, 68.7, 6, "100% Au 5p", "DFT's"], [114.8, 53.8, 2, "99% Au 5s", "DFT's"], [282.2, 435.5, 4, "99% C 1s", "DFT's"], [394.3, 601.1, 2, "99% N 1s", "DFT's"]], "BEB_cross_section_Å²": {"8 eV": 0.462, "10 eV": 1.0, "12 eV": 2.18, "15 eV": 3.94, "20 eV": 6.81, "30 eV": 10.8, "50 eV": 13.9, "70 eV": 14.4, "100 eV": 14.0, "200 eV": 11.3, "500 eV": 6.71, "1000 eV": 4.1}, "its_peak": {"eV": 72, "Å²": 14.4}, "BEB_rate_coefficient_for_Maxwellian_electrons_m³_per_s": {"kT = 2 eV": 1.4e-15, "kT = 3 eV": 6.7e-15, "kT = 5 eV": 3e-14, "kT = 10 eV": 1.2e-13}, "agreement": "Its first level, at 6.23 eV, is within 1% of ωB97M-V's vertical ionisation energy without its spin–orbit shift. Its peak is 17% above that on Hartree–Fock's levels, and its rate at kT = 3 eV is 16% above theirs."}, "in_ωB97M-V": {"dipole_moment_D": 7.5, "mean_polarisability_Å³": 11.8}, "atoms_in_ωB97X-D3(BJ)_Å": "Au 0.000 0.000 0.000; C 0.581 1.143 -1.605; N 0.902 1.789 -2.509; C 1.298 2.585 -3.622; H 2.357 2.829 -3.529; H 0.709 3.502 -3.636; H 1.129 2.025 -4.542", "run_times": ["ωB97X-D3(BJ) relaxations of a neutral species, with its vibrations, and its single points in four functionals and with spin–orbit coupling, and its ions at that structure, its Hartree–Fock orbitals and its dipole in small fields, in PySCF (7 atoms): 967 s on 4 vCPUs (AMD EPYC).", "ωB97X-D3(BJ) single points of a neutral and its cation, with the neutral's Hartree–Fock orbitals and G0W0 levels, in PySCF (7 atoms): 56 s on 4 vCPUs (Intel Xeon)."]}